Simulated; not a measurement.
{"formula": "TiW", "space_group": "Amm2", "property": "phonon-limited electrical resistivity", "method": {"name": "Harmonic phonons and their coupling to the electrons by linear response in PBEsol, with spin–orbit coupling, and then the Boltzmann equation, whose result our own script scales to the converged plasma energy", "program": "dft", "known_error": "In our tests on 16 heavy metals it gave 0.6 to 1.3 times the measured resistivities, and typically 0.85 times."}, "notes": ["Its metals are perfectly ordered here, and a real alloy of them may not be. The resistivity is the ordered model's. Scattering by disorder is left out, and can far outweigh the phonons', so the disordered alloy's may be many times higher.", "The mesh of phonons stands for a supercell 13 Å wide. The electrons' smearing of 0.4 eV, with which the phonons were calculated, can hide a weak charge-density wave. For the sums over the Fermi surface, the phonons and their coupling were interpolated onto a much denser mesh.", "The resistivity that is given without an axis is the inverse of the conductivity's mean over directions, the mean free path is a mean too, and the plasma energy a root mean square.", "Spin fluctuations are left out, and if they are strong here they would add to the resistivity.", "In our tests on 19 superconductors, which were without spin–orbit coupling, λ in PBEsol missed the value inferred from experiment by a factor of 1.4 on average.", "It's in PBEsol since we don't run r²SCAN's linear response with spin–orbit coupling."], "caution": "Some of these results are doubtful; see the notes after them.", "structure": {"cell": {"a": 4.477, "b": 6.385, "c": 8.997}, "sites": [["Ti", "2a", 0, 0, 0], ["Ti", "2b", 0.5, 0, 0.2334], ["Ti", "4d", 0, 0.2336, 0.7402], ["W", "2a", 0, 0, 0.4856], ["W", "2b", 0.5, 0, 0.7443], ["W", "4e", 0.5, 0.2465, 0.4894]], "relaxed_in": "r²SCAN", "starting_structure": "a calculated one from the Open Quantum Materials Database"}, "values": {"resistivity_300K_microohm_cm": 36, "resistivity_by_axis_300K_microohm_cm": {"a": 52, "b": 25, "c": 42}, "resistivity_rise_300K_percent_per_K": 0.37, "resistivity_77K_microohm_cm": 4.8, "resistivity_of_8nm_wire_along_best_of_three_axes_300K_microohm_cm": 32, "current_weighted_mean_free_path_300K_nm": 3.3, "drude_lifetime_300K_fs": 7.8, "electronic_thermal_conductivity_by_wiedemann_franz_300K_W_per_m_K": 20, "plasma_energy_eV": 4.2, "plasma_energy_by_axis_eV": {"a": 3.5, "b": 5.0, "c": 3.9}, "root_mean_square_fermi_speed_1e6_m_per_s": 0.3, "states_of_both_spins_at_fermi_level_per_eV_per_atom": 1.15, "electron_phonon_coupling_lambda": 0.6, "transport_electron_phonon_coupling": 0.58, "phonon_energy_below_which_half_of_the_transport_coupling_lies_meV": 20, "phonon_energy_below_which_half_of_the_resistivity_at_77K_lies_meV": 17}, "ground_state": {"method": "r²SCAN", "program": "dft", "energy_above_hull_meV_per_atom": 45, "magnetic_order": "none"}, "notes_on_the_results": {"notes": ["The values aren't for the structure given, but for the one to which it relaxes again in PBEsol without spin–orbit coupling, where its volume is 2.3% smaller.", "In μΩ cm, the resistivity is 1207 times the transport coupling, λ_tr, over the square of the plasma energy in eV, times 0.94 for how fully 300 K excites the phonons, and times 0.96 for the rest: the current favours the states that scatter least, and the bands change within kT of the Fermi level. The rise with temperature and the value at 77 K are by Ziman's formula, which at 77 K lay 10 to 80% above the full Boltzmann equation in our tests.", "The wire is a square one along b, the best of three directions at right angles, whose walls scatter every electron diffusely. Wires in other directions may differ: in our two tests on cubic metals, they gave up to 7% more in NiAl, and about twice as much in ReO₃.", "The mean free path isn't scaled to the converged plasma energy, and its convergence with the mesh for the Fermi surface wasn't checked. With an eighth of the points on the mesh for the Fermi surface, the resistivity comes out within 1%, and the wire's differs by under 1%. The full mesh's density of states is within 3% of the converged one. The phonons' own mesh wasn't refined. The phonons were calculated directly at none of the wavevectors that would double the primitive cell, so an instability there could be missed."]}, "run_times": {"this_property": ["PBEsol single point, 2 runs (8 atoms): 8 s (72 k-points) and 27 s (672 k-points) on 4 vCPUs (Intel Xeon).", "PBEsol relaxation (8 atoms, 288 k-points, 6 steps): 37 s on 4 vCPUs (Intel Xeon).", "PBEsol+SOC DFPT electron–phonon coupling with its ground state, Boltzmann resistivity and Eliashberg equations (8 atoms, 6×6×6 k-mesh, 3×3×3 q-mesh, 18×18×18 fine k- and q-mesh): 83 min on 60 vCPUs (Intel Xeon).", "Together these used 83 vCPU-hours."]}}